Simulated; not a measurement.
{"formula": "Bi2OSe2", "space_group": "Ibam", "property": "refractive index and optical absorption", "method": {"name": "r²SCAN by independent particles, moved to HSE06's gap, without excitons, local fields, phonons or spin–orbit coupling", "program": "dft", "known_error": "In our tests on 54 crystals with direct gaps over 1.2 eV, it missed the refractive index measured below the gap by 3% on average, while Abbe numbers were about a quarter too high, and absorption near the edge was often only half the measured."}, "notes": ["Local fields would lower the index and the absorption most for light polarised perpendicular to its layers. In our tests on four layered semiconductors, that index less the one within the layers was 0.2 to 0.6 too high, so a large birefringence may be half the real one, and a small one many times too small or of the wrong sign. If p, d or f levels of Bi form a band edge, spin–orbit coupling mixes them, which can brighten a weak or forbidden transition, though not one that parity forbids.", "The onsets share the error of HSE06's gap. In our tests on 56 compounds of Tl, Pb or Bi, HSE06 without spin–orbit coupling missed the measured gap by 0.5 eV on average, and was usually too wide.", "Coordinates of k are in the reciprocal axes of the conventional cell.", "The remaining notes are on the crystal's structure and ground state.", "Without spin–orbit coupling, the gap in r²SCAN of a compound of Pb, Bi or Po can be far wider than the real one, as it is in PbTe and Bi₂Te₃.", "With spin–orbit coupling a gap in r²SCAN is usually too narrow, so it needn't be nearer the real one than the gap without."], "caution": "Some of these results are doubtful; see the notes after them.", "values": {"refractive_index_at_long_wavelengths": 3.59, "electronic_permittivity": 12.9, "refractive_index_at_589_nm": 4.95, "refractive_index_at_589_nm_by_polarisation": {"along a": 4.07, "along b": 5.34, "along c": 5.37}, "birefringence_at_long_wavelengths": 0.659, "birefringence_at_589_nm": 1.303, "abbe_number": null, "onset_of_direct_absorption_at_1_per_μm_eV": 1.8, "onset_above_band_gap_eV": 0.14, "onset_of_direct_absorption_at_10_per_μm_eV": 2.09, "direct_absorption_at_589_nm_per_μm": 12, "efficiency_of_an_ideal_solar_cell_0.5_μm_thick_by_direct_absorption_percent": 24.7}, "structure": {"cell": {"a": 7.041, "b": 11.72, "c": 5.87}, "sites": [["Bi", "8j", 0.2162, 0.0893, 0], ["O", "4a", 0, 0, 0.25], ["Se", "8j", 0.1518, 0.3676, 0]], "relaxed_in": "r²SCAN", "starting_structure": "a calculated one from the Alexandria database"}, "ground_state": {"method": "r²SCAN", "program": "dft", "energy_above_hull_meV_per_atom": 102, "magnetic_order": "none"}, "notes_on_the_results": {"notes": ["Every transition is moved up by 0.35 eV, which makes the least direct gap 1.71 eV, as in HSE06. The band gap in HSE06 is 1.66 eV, and without phonons nothing is absorbed between the two.", "The transition across r²SCAN's least direct gap, at a point near k = (0.45, 0, 0), is weak: its Kane energy 2|p|²/m is 0.07 eV, as a mean over polarisations (0.20 along a, 0.00 along b and 0.00 along c). The first transition at that point whose mean Kane energy is 1 eV or more lies 0.83 eV higher.", "The polarisations' onsets lie close together: their spread, from where one reaches 1 per μm to where all do, is 0.07 eV.", "Up to 9 eV, the mean ε₂, smoothed, has a peak of 24 at 3.2 eV.", "Light of 589 nm lies above the direct gap, so the index there is the real part of a complex one, which we haven't tested and which can change fast with the wavelength. The mean index rises by 0.4892 from 656 to 486 nm, for an Abbe number of 8.1, which doesn't count, since the crystal absorbs at or near those wavelengths.", "Sunlight (AM1.5G) offers 23.7 mA/cm² above the band gap of 1.66 eV, of which a film 500 nm thick on a mirror, with no reflection at its front, absorbs 19.8. With only the radiative loss of a perfect absorber with that gap, a film's efficiency would be 24.7%.", "Spin–orbit coupling, which is left out, narrows the least direct gap by 0.51 eV, and may move the onsets by as much. A solar cell's efficiency could be far from this one.", "The remaining notes are on the crystal's structure and ground state.", "Another structure of this formula, one from the Materials Project in space group P4/nmm, lies 72 meV per atom below the crystal."]}, "run_times": {"this_property": ["HSE06 single point with band energies (10 atoms, 75 k-points, bands at 9 k-points): 35 s on 16 vCPUs (AMD EPYC).", "r²SCAN single point with independent-particle optics, 2 runs (10 atoms, 72 k-points): 11 s (1 k-point for the optics, 16 empty bands) and 5.9 min (45 empty bands) on 4 vCPUs (AMD EPYC).", "Together these used 34 vCPU-minutes."]}}